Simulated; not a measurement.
{"formula": "Cu2MnTi3S8", "space_group": "R-3m", "property": "surface energy and work function", "of": {"face": "(0 0 0 1)", "termination": "half a plane of Mn, with Cu at 0.75 Å beneath it as cut"}, "method": {"name": "r²SCAN on a slab", "program": "dft", "known_error": "In our r²SCAN tests on four faces of Fe and Ni, work functions were 0.25 to 1.0 eV too low, and Fe's mean surface energy matched measurement; other magnets' are untested."}, "notes": ["The slab was started in the crystal's magnetic order, and no other was tried at the face.", "The surface stress is rough: in our test on one face of a metal, it went from 0.8 to 1.9 N/m with the mesh and the thickness.", "The moments are sizes, for each element's outermost atoms, however deep those lie. Each is within a sphere whose radius is about 0.4 of its atom's shortest bond, so a change in that bond at the face changes the value by that alone.", "The cut leaves half of one plane on each side, and a face that ends in a whole plane can have very different values.", "The cut breaks 7.0 Mn–S (2.47 Å) and 4.7 Cu–S (2.28 Å) bonds per nm², for the two new faces together.", "The slab is bare and stoichiometric. A learned potential (PET-OMat) chose its cut and starting positions, from which r²SCAN relaxed it. A reconstruction may have been missed, and no other thickness was tried.", "The remaining notes are on the crystal's structure and ground state.", "Without a U, r²SCAN can turn an insulating sulfide or selenide with moments into a metal, as r²SCAN did GaV₄S₈ in our tests, though most such metals had no gap in HSE06 either.", "r²SCAN can give a metal moments that are too large, or that the real one lacks, and can choose the wrong order."], "caution": "Some of these results are doubtful; see the notes after them.", "values": {"surface_energy_J_per_m2": 0.58, "work_function_eV": 4.47, "tensile_surface_stress_averaged_over_directions_N_per_m": -0.6, "outer_atoms_move_out_from_slab_middle_A": {"Mn": -0.49}, "moment_within_spheres_of_topmost_atoms_μB": {"Mn": 3.98}, "their_moment_within_spheres_in_the_crystal_μB": {"Mn": 3.92}}, "structure": {"cell": {"a": 7.029, "c": 17.559}, "sites": [["Cu", "6c", 0, 0, 0.3758], ["Mn", "3a", 0, 0, 0], ["Ti", "9d", 0.5, 0, 0.5], ["S", "6c", 0, 0, 0.2462], ["S", "18h", 0.1599, 0.8401, 0.087]], "relaxed_in": "r²SCAN", "starting_structure": "a calculated one from the Materials Project", "slab": {"atoms": 56, "thickness_A": 11.7, "surface_cell": {"a": 7.03, "b": 12.17, "gamma": 90.0}}}, "ground_state": {"method": "r²SCAN", "program": "dft", "energy_above_hull_meV_per_atom": 0, "magnetic_order": "ferromagnetic"}, "notes_on_the_results": {"notes": ["Relaxing forms new Cu–S bonds of 2.45 Å in place of severed ones.", "It moves Cu atoms by up to 1.7 Å, so the values are of a face that has rearranged, and may no longer end as it was cut."]}, "run_times": {"this_property": ["The learned potential PET-OMat, first guess at the structure, which DFT may not use (14 atoms): 6 s on 4 vCPUs (AMD EPYC).", "The learned potential PET-OMat, screening and relaxations of candidate slabs, 3 runs (at most 96 atoms): from 2.1 min (1 face) to 6.2 min (13 faces) on 16 vCPUs (AMD EPYC), summing to 10 min.", "r²SCAN relaxation in a fixed cell, 5 runs (spin-polarised, cell with vacuum): from 2.2 min (28 atoms, 36 k-points, 6 steps) to 6.8 min (42 atoms, 36 k-points, 7 steps) on 16 vCPUs, summing to 19 min.", "r²SCAN single point, 9 runs (spin-polarised): from 43 s (14 atoms, 768 k-points) to 7.6 min (28 atoms, 480 k-points) on 16 vCPUs, summing to 32 min.", "Together these used 16 vCPU-hours.", "These runs were for 5 cuts of its faces together."]}}